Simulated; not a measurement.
{"formula": "CoPt2", "space_group": "I4_1/amd", "property": "electric field gradients and quadrupole couplings", "method": {"name": "r²SCAN", "program": "dft", "known_error": "These runs use the DFT code's usual PAW data, as the ground state did."}, "notes": ["The gradients are for atoms at rest. Vzz is the tensor's principal value of largest size. A coupling is the size of eQVzz/h, for the isotope's tabulated quadrupole moment Q (Stone, IAEA, INDC(NDS)-0833, 2021). A site's number counts its element's sites in the structure's order.", "Spin–orbit coupling is left out, which can move the gradients at and beside Pt. In our tests it moved some heavy elements' by next to nothing, and Bi's in Bi₂Se₃ by over half.", "The gradients are those of the magnetic state, whose order, uneven filling of the orbitals or slight distortion can give a site a gradient or an asymmetry that the structure's symmetry forbids. Where it makes a site's atoms differ, the largest is given. An NQR line leaves out the hyperfine field of that order, which would split it.", "The remaining notes are on the crystal's structure and ground state.", "r²SCAN puts the magnetic metals Cr, Fe and Co too low in energy beside many of their compounds, so one that has been made can seem unstable, most of all where that element is among its competing phases.", "r²SCAN can give a metal moments that are too large, or that the real one lacks, and can choose the wrong order."], "caution": "Some of these results are doubtful; see the notes after them.", "values": {"sites": {"Co": {"Vzz_1e21_V_per_m2": -3.58, "asymmetry": 0.11, "isotope": "59Co", "quadrupole_coupling_size_MHz": 36.3, "highest_NQR_line_MHz": 7.78}, "Pt1": {"Vzz_1e21_V_per_m2": -5.41, "asymmetry": 0.06, "Vzz_axis": "at right angles to c"}, "Pt2": {"Vzz_1e21_V_per_m2": 5.03, "asymmetry": 0.65, "Vzz_axis": "at right angles to c"}}}, "structure": {"origin_choice": 2, "cell": {"a": 3.849, "c": 22.967}, "sites": [["Co", "8e", 0, 0.25, 0.2897], ["Pt", "8e", 0, 0.25, 0.1233], ["Pt", "8e", 0, 0.25, 0.79]], "relaxed_in": "r²SCAN", "starting_structure": "a calculated one, made by putting other elements into a structure from the Materials Project or the Crystallography Open Database and relaxing it with the learned potential PET-OMat"}, "ground_state": {"method": "r²SCAN", "program": "dft", "energy_above_hull_meV_per_atom": 24, "magnetic_order": "ferromagnetic"}, "notes_on_the_results": {"notes": ["The gradient at Pt1 and Pt2 is what is left of large parts that cancel.", "At Co, a coarser mesh of k-points may change the gradient by up to a quarter, or by 0.04 × 10²¹ V/m² where it is small.", "We haven't compared a gradient at Pt1 and Pt2 with measurement, so the known error doesn't cover it.", "The remaining notes are on the crystal's structure and ground state.", "The crystal lies 24 meV per atom above another structure of this formula, one from Alexandria in space group I4/mmm."]}, "run_times": {"this_property": ["r²SCAN single point with electric field gradients (12 atoms, 1,152 k-points, spin-polarised): 35 s on 16 vCPUs (Intel Xeon).", "r²SCAN single point with electric field gradients on a coarser k-mesh as a check (12 atoms, 675 k-points, spin-polarised): 3.5 min on 4 vCPUs (Intel Xeon).", "Together these used 23 vCPU-minutes."]}}